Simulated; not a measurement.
{"formula": "C3H5KN4O3S", "space_group": "P2_1/c", "property": "one free layer's structure and bands, and the energy to peel it off the crystal", "method": {"name": "r²SCAN+rVV10, with HSE06 for the gap that is marked so", "program": "dft", "known_error": "In our tests its exfoliation energies lay within the wide scatter of measurements for three crystals and 35% under the one measurement for a fourth, the gaps of 11 monolayers were on average a fifth narrower than tunnelling spectra give on a substrate (which itself narrows them), and the ionisation energies of three dichalcogenides were within 0.15 eV of the usual values on a substrate, so that with the narrow gaps their affinities came out 0.4 to 0.6 eV too large, while wide-gap BN's ionisation energy was 1.5 eV too small. Those tests were all without HSE06."}, "notes": ["The layer's values leave out spin–orbit coupling.", "The shortest contact between the crystal's layers is H–H.", "The layer was relaxed with about 14 Å of vacuum between its images, keeping its symmetry, and wasn't tested for distortions or unstable vibrations. Its cell is converged to about 0.3% by its stress, with any steps made between relaxations in fixed cells.", "The space group and the ground state are the bulk crystal's, as are the sizes of the errors in the later notes, though their warnings about the method hold for the layer too.", "The remaining notes are on the crystal's structure and ground state.", "The gap in r²SCAN+rVV10 is typically 20 to 30% too narrow, by our tests."], "caution": "Some of these results are doubtful; see the notes after them.", "structure": {"free_layer": {"layer_group_in_its_standard_setting": "p2_1/b11", "cell": {"a": 8.231, "b": 9.538, "gamma": 90.0}, "columns": ["element", "x", "y", "height_Å"], "atoms": [["K", 0.0032, 0.2795, -0.618], ["K", 0.5032, 0.2205, -0.618], ["K", 0.4968, 0.7795, 0.618], ["K", 0.9968, 0.7205, 0.618], ["C", 0.4556, 0.6075, -3.666], ["C", 0.9556, 0.8925, -3.666], ["C", 0.2798, 0.5654, -3.418], ["C", 0.7799, 0.9346, -3.418], ["C", 0.1824, 0.0091, -2.358], ["C", 0.6824, 0.4909, -2.358], ["C", 0.3176, 0.5091, 2.358], ["C", 0.8176, 0.9909, 2.358], ["C", 0.2202, 0.0654, 3.418], ["C", 0.7201, 0.4346, 3.418], ["C", 0.0444, 0.1075, 3.666], ["C", 0.5444, 0.3925, 3.666], ["O", 0.0516, 0.543, -1.639], ["O", 0.5516, 0.957, -1.639], ["O", 0.2724, 0.7049, -1.185], ["O", 0.7724, 0.7951, -1.185], ["O", 0.3201, 0.4527, -1.056], ["O", 0.8201, 0.0473, -1.056], ["O", 0.1799, 0.9527, 1.056], ["O", 0.6799, 0.5473, 1.056], ["O", 0.2276, 0.2049, 1.185], ["O", 0.7276, 0.2951, 1.185], ["O", 0.4484, 0.043, 1.639], ["O", 0.9484, 0.457, 1.639], ["N", 0.0597, 0.13, -3.91], ["N", 0.5597, 0.37, -3.91], ["N", 0.166, 0.2082, -3.327], ["N", 0.666, 0.2917, -3.327], ["N", 0.0684, 0.0038, -3.312], ["N", 0.5684, 0.4962, -3.312], ["N", 0.2451, 0.1362, -2.354], ["N", 0.7451, 0.3638, -2.354], ["N", 0.2549, 0.6362, 2.354], ["N", 0.7549, 0.8638, 2.354], ["N", 0.4316, 0.5038, 3.312], ["N", 0.9316, 0.9962, 3.312], ["N", 0.334, 0.7083, 3.327], ["N", 0.834, 0.7917, 3.327], ["N", 0.4403, 0.63, 3.91], ["N", 0.9403, 0.87, 3.91], ["H", 0.4728, 0.6312, -4.724], ["H", 0.9728, 0.8688, -4.724], ["H", 0.1995, 0.6414, -3.895], ["H", 0.6995, 0.8586, -3.895], ["H", 0.253, 0.4608, -3.803], ["H", 0.753, 0.0392, -3.803], ["H", 0.4878, 0.6995, -3.072], ["H", 0.9878, 0.8005, -3.072], ["H", 0.2158, 0.9219, -1.725], ["H", 0.7158, 0.5781, -1.725], ["H", 0.2842, 0.4219, 1.725], ["H", 0.7842, 0.0781, 1.725], ["H", 0.0122, 0.1995, 3.072], ["H", 0.5122, 0.3005, 3.072], ["H", 0.247, 0.9608, 3.803], ["H", 0.747, 0.5392, 3.803], ["H", 0.3005, 0.1414, 3.895], ["H", 0.8005, 0.3586, 3.895], ["H", 0.0272, 0.1312, 4.724], ["H", 0.5272, 0.3688, 4.724], ["S", 0.2271, 0.5653, -1.682], ["S", 0.7271, 0.9347, -1.682], ["S", 0.2729, 0.0653, 1.682], ["S", 0.7729, 0.4347, 1.682]], "relaxed_in": "r²SCAN+rVV10"}, "bulk_crystal": {"cell": {"a": 10.123, "b": 9.529, "c": 8.138, "beta": 108.74}, "sites": [["K", "4e", 0.0731, 0.2234, 0.0244], ["C", "4e", 0.2562, 0.0065, 0.4172], ["C", "4e", 0.3499, 0.5754, 0.3658], ["C", "4e", 0.3791, 0.6187, 0.2012], ["O", "4e", 0.1088, 0.0447, 0.7234], ["O", "4e", 0.1121, 0.7074, 0.2783], ["O", "4e", 0.1644, 0.544, 0.5195], ["N", "4e", 0.2658, 0.1335, 0.3572], ["N", "4e", 0.3511, 0.5049, 0.075], ["N", "4e", 0.3689, 0.199, 0.4827], ["N", "4e", 0.4212, 0.1166, 0.6139], ["H", "4e", 0.1859, 0.5766, 0.8524], ["H", "4e", 0.3142, 0.7077, 0.1395], ["H", "4e", 0.3908, 0.029, 0.9087], ["H", "4e", 0.3988, 0.6509, 0.468], ["H", "4e", 0.4884, 0.6483, 0.2322], ["S", "4e", 0.1693, 0.5693, 0.3444]], "relaxed_in": "r²SCAN+rVV10", "starting_structure": "a measured one from the Crystallography Open Database"}}, "values": {"exfoliation_energy_meV_per_Å2": 20.6, "exfoliation_energy_meV_per_atom": 24, "layer_band_gap_eV": 4.79, "layer_gap_is_direct": true, "layer_valence_top_at": "Γ", "layer_conduction_bottom_at": "Γ", "layer_band_gap_hse06_eV": 6.06, "layer_ionisation_energy_eV": 6.3, "layer_electron_affinity_eV": 1.51, "layer_magnetic_order": "none", "layer_thickness_between_outermost_nuclei_Å": 9.45, "layer_strain_when_freed_percent": {"least": 0.1, "greatest": 1.1}, "layer_spacing_in_the_crystal_Å": 9.59, "shortest_contact_between_layers_Å": 2.3}, "ground_state": {"method": "r²SCAN+rVV10", "program": "dft", "energy_above_hull_meV_per_atom": 245, "magnetic_order": "none"}, "notes_on_the_results": {"notes": ["Where the edges lie is less sure than the gap, since other valleys may come close.", "In HSE06, by the DFT code, at the same positions and without spin–orbit coupling, the layer's gap is 6.06 eV, direct or nearly so. The crystal's gap in HSE06 is 5.92 eV."]}, "run_times": {"this_property": ["r²SCAN+rVV10 single point, 12 runs (68 atoms): from 12 s (3×3×3 k-mesh) to 25 s (9 k-points, cell with vacuum) on 16 vCPUs (AMD EPYC), summing to 3.0 min.", "r²SCAN+rVV10 relaxation in a fixed cell, 6 runs (68 atoms): from 37 s (9 k-points, cell with vacuum, 9 steps) to 52 s (9 k-points, cell with vacuum, 12 steps) on 16 vCPUs (AMD EPYC), summing to 4.3 min.", "r²SCAN+rVV10 single point with band energies, 2 runs (68 atoms, 9 k-points, cell with vacuum): 42 s (bands at 10 k-points) and 43 s (bands at 26 k-points) on 16 vCPUs (AMD EPYC).", "HSE06 single point with band energies (68 atoms, 4 k-points, bands at 1 k-point, cell with vacuum): 43 s on 32 vCPUs (AMD EPYC).", "HSE06 single point (68 atoms, 12 k-points): 29 s on 32 vCPUs (AMD EPYC).", "Together these used 3.0 vCPU-hours."]}}